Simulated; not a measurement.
{"material": "amorphous SiO₂/largely crystalline HfO₂ with an oxide layer of Mg, at 3.6×10¹⁴ cations/cm²", "family": "thinner and thicker dipole layers between amorphous silica and largely crystalline hafnia", "design": {"dopant": "Mg", "codopant": null, "share": 50, "cations": 4}, "added_cations_1e14_per_cm2": {"Mg": 3.63}, "method": "Learned potentials made this structure. NEP89 quenched the two films, and PET-MAD relaxed them, and then, with every mass set to 25 u, melted the middle of the stack at 5000 K, held it at 3200 K for 4.5 ps, cooled it to 1400 K in 9 ps and then to 100 K, and relaxed it. r²SCAN at 500 eV (PAW, Γ point, dipole correction) then relaxed it for up to 12 steps, towards 0.12 eV/Å. Atoms tagged 0 stayed where the potentials put them, and those tagged 2 moved as one body. The undoped stacks' and crystalline oxides' values were calculated beforehand in the DFT code, with the same PAW files. A threshold shift is the vacuum step of a blank, which is the same stack with a layer of HfO₂, less this stack's. The blank's layer has as many cations as this one. What HSE06 adds to the blank is taken from a blank with eight. No cell was tested for whether bonds still join the silica to the hafnia.", "check_against_measurements": "At this dose the method failed its check. With La, Al and Y, mean shifts from the blank were 0.165 V off, where predicting no shift gives 0.166, though the three came out in the measured order. From the stack with no layer, which wasn't the check's zero, they were 0.05 V off. The measured values were interpolated or scaled from other doses, and the other elements and quantities are unchecked at this one. Measured with Mg alone, in other stacks: −0.2 V (Ritzenthaler et al., ICICDT 2015) and −0.5 V (Sato et al., VLSI Symposium 2008), both at unknown doses.", "limits": "There is no silicon channel, gate metal or fixed charge, and the layer was put at the interface by hand. The potentials have no explicit long-range electrostatics. PET-MAD's energies favour large dipoles more than r²SCAN's do, so it probably exaggerates differences between layers. The slab's free faces can set its gap. The melt's height is fixed by an assumed volume for each oxide, which the added thickness mostly repeats.", "note": "This is one small glass. Its step scatters from glass to glass by 0.6 to 1.2 V, depending on the layer, so only the mean of many is a prediction. A state's shares are as the DFT code divides it among the atoms, and another division would give other shares.", "zero_of_the_shifts": "The blank only adds HfO₂ to HfO₂, which should shift nothing, yet its vacuum step lies 0.21 ± 0.05 V from that of the stack with no layer, for an unknown cause. So the zero of these shifts is unsure by about that much, and those from the blank were mostly more negative than the measured ones.", "threshold_shift_of_all_cells_V": {"mean": -0.235, "standard_error": 0.078, "cells": 127, "mean_from_the_stack_with_no_layer": -0.021}, "r2SCAN": {"vacuum_step_hafnia_less_silica_eV": -1.165, "slab_gap_eV": 3.96, "highest_filled_state_shares": {"Si": 0.0, "O": 0.94, "Hf": 0.06, "Mg": 0.0}, "lowest_empty_state_shares": {"Si": 0.0, "O": 0.43, "Hf": 0.57, "Mg": 0.0}, "threshold_shift_V": -0.999, "largest_force_left_eV_per_angstrom": 0.043, "dopants": {"Mg": {"effective_coordination_number": 4.02, "oxygen_bond_angstrom": 2.03, "share_of_its_oxygens_on_Si": 0.79, "share_of_its_oxygens_on_Hf": 0.71}}, "Si_O_Si_bridges": 39, "oxygens_on_one_Si": 18, "O_O_bonds": 0}, "structure_from_the_learned_potentials": {"cell_angstrom": [10.5, 10.5, 27.0], "elements": "Si Si O O Si O Si O O O O O Si O O O Si O O O O Si O O Si O O O O O Si O O O O O O Si O O Si O O O Si O O O O O O Si O Si O O O Si O Si Si O Si Si Si Si Si O Si O Si O O O O Hf O Hf O O Hf O O Hf Hf Hf O Hf Hf O Hf O O O O O O O O Hf Hf O O O Hf Hf O Hf O O O O O Hf O O Hf Hf O O O Hf O O O O O Hf O O O Hf Hf O O O O Hf Hf Hf O O O O Mg Mg O O Mg O O Mg", "tags": "11101100101010010100111100111001100011101110011100100000011110100000011022212222111112112111122221212221221222112112221111211121112221221121212111111111", "positions_angstrom": [[7.704, 7.221, 13.387], [9.731, 4.148, 11.124], [9.666, 7.778, 9.694], [8.092, 8.083, 7.567], [0.047, 2.22, 8.765], [7.987, 8.496, 12.361], [3.524, 4.917, 7.592], [3.116, 3.634, 6.648], [1.434, 9.273, 9.464], [4.098, 6.416, 5.1], [4.12, 2.896, 11.08], [0.769, 2.7, 5.671], [10.477, 6.489, 12.427], [2.774, 8.664, 6.07], [2.64, 6.227, 7.233], [7.683, 1.758, 9.496], [5.498, 5.743, 5.732], [10.446, 3.082, 10.139], [1.29, 6.825, 5.144], [4.812, 10.078, 5.664], [3.375, 8.054, 10.231], [4.324, 4.4, 10.447], [0.187, 5.511, 11.075], [3.566, 0.239, 10.645], [6.309, 0.128, 5.858], [5.06, 5.32, 7.239], [5.544, 8.89, 11.419], [3.95, 5.521, 11.52], [3.342, 4.584, 9.153], [6.863, 2.955, 7.302], [2.055, 2.389, 6.627], [5.115, 1.791, 9.017], [4.254, 7.398, 18.304], [10.346, 6.828, 7.486], [1.585, 2.335, 8.185], [8.13, 5.674, 8.58], [0.514, 7.897, 11.879], [7.55, 0.756, 10.766], [6.057, 1.056, 11.365], [6.619, 6.899, 5.676], [2.484, 2.072, 14.526], [10.154, 0.705, 9.123], [6.923, 6.989, 10.394], [3.594, 10.123, 8.099], [2.75, 7.057, 5.839], [8.197, 4.532, 10.812], [5.841, 4.645, 9.882], [7.67, 9.702, 10.135], [6.418, 1.572, 5.099], [9.166, 7.465, 5.245], [8.863, 0.741, 11.661], [3.431, 10.082, 6.493], [10.021, 4.987, 5.734], [7.791, 7.989, 5.959], [2.642, 0.963, 6.129], [6.151, 4.342, 5.125], [6.517, 0.387, 7.444], [7.04, 8.489, 11.042], [8.934, 6.244, 12.892], [3.04, 9.524, 9.548], [4.696, 1.475, 10.547], [9.66, 3.036, 7.654], [7.236, 5.448, 9.923], [9.029, 7.041, 8.406], [10.364, 6.546, 5.875], [6.956, 3.012, 5.668], [6.589, 1.735, 8.329], [8.534, 3.008, 5.272], [9.867, 3.431, 6.08], [0.91, 0.068, 11.841], [9.296, 7.793, 15.935], [7.341, 9.453, 5.406], [5.996, 7.433, 21.895], [8.388, 9.182, 19.887], [3.189, 0.432, 21.842], [3.985, 0.182, 16.184], [5.667, 2.182, 20.084], [9.805, 0.429, 20.373], [5.996, 0.433, 21.895], [3.139, 9.183, 19.885], [4.479, 7.353, 12.062], [3.385, 0.728, 14.133], [0.158, 8.198, 15.092], [1.652, 1.803, 18.003], [9.005, 2.606, 17.242], [7.14, 9.182, 21.472], [3.089, 8.168, 13.24], [5.958, 2.219, 17.873], [4.554, 7.432, 20.368], [3.182, 3.535, 14.626], [2.656, 8.45, 17.979], [1.216, 2.278, 13.615], [7.29, 3.847, 17.566], [5.667, 5.682, 20.083], [3.138, 2.183, 19.886], [0.747, 0.429, 21.898], [3.138, 5.686, 19.886], [8.024, 7.53, 14.922], [8.437, 3.933, 21.847], [6.212, 5.632, 17.813], [1.892, 5.679, 21.473], [5.996, 3.933, 21.897], [0.417, 9.181, 20.085], [0.91, 5.882, 13.634], [7.141, 5.682, 21.473], [1.892, 2.18, 21.473], [9.733, 3.49, 12.56], [7.141, 2.181, 21.473], [0.746, 3.93, 21.901], [3.187, 3.932, 21.841], [5.152, 5.497, 16.195], [1.065, 7.369, 18.328], [8.388, 2.183, 19.889], [3.652, 4.248, 16.408], [9.998, 4.007, 18.336], [3.188, 7.433, 21.844], [9.804, 7.43, 20.373], [4.555, 3.933, 20.369], [7.526, 1.124, 17.258], [6.163, 6.8, 13.109], [2.04, 3.811, 17.657], [0.708, 5.522, 17.657], [0.416, 5.68, 20.086], [2.186, 5.921, 16.152], [4.783, 3.996, 18.293], [6.877, 7.464, 17.859], [0.416, 2.18, 20.088], [10.206, 9.764, 10.53], [5.197, 0.356, 18.277], [2.682, 0.062, 17.856], [0.748, 7.43, 21.898], [1.893, 9.179, 21.472], [9.804, 3.93, 20.374], [9.698, 6.37, 16.657], [8.437, 7.432, 21.848], [8.437, 0.431, 21.846], [5.665, 9.67, 16.024], [6.936, 9.426, 17.502], [4.556, 0.434, 20.37], [1.902, 7.402, 14.779], [5.666, 9.183, 20.082], [10.309, 1.138, 17.975], [8.388, 5.684, 19.888], [2.08, 1.616, 16.049], [1.254, 7.308, 10.063], [0.213, 3.957, 14.149], [4.644, 2.195, 16.396], [9.819, 3.245, 15.678], [10.413, 1.651, 12.399], [2.883, 8.793, 15.976], [8.783, 9.03, 16.827], [2.636, 10.133, 12.614]]}, "structure_after_r2SCAN": {"cell_angstrom": [10.5, 10.5, 27.0], "elements": "Si Si O O Si O Si O O O O O Si O O O Si O O O O Si O O Si O O O O O Si O O O O O O Si O O Si O O O Si O O O O O O Si O Si O O O Si O Si Si O Si Si Si Si Si O Si O Si O O O O Hf O Hf O O Hf O O Hf Hf Hf O Hf Hf O Hf O O O O O O O O Hf Hf O O O Hf Hf O Hf O O O O O Hf O O Hf Hf O O O Hf O O O O O Hf O O O Hf Hf O O O O Hf Hf Hf O O O O Mg Mg O O Mg O O Mg", "tags": "11101100101010010100111100111001100011101110011100100000011110100000011022212222111112112111122221212221221222112112221111211121112221221121212111111111", "positions_angstrom": [[7.751, 7.37, 13.425], [9.81, 4.271, 11.161], [9.677, 7.809, 9.676], [8.092, 8.083, 7.567], [0.061, 2.294, 8.801], [8.019, 8.613, 12.363], [3.524, 4.917, 7.592], [3.116, 3.634, 6.648], [1.439, 9.382, 9.518], [4.098, 6.416, 5.1], [4.156, 2.97, 11.104], [0.769, 2.7, 5.671], [10.524, 6.658, 12.47], [2.774, 8.664, 6.07], [2.64, 6.227, 7.233], [7.68, 1.801, 9.498], [5.498, 5.743, 5.732], [10.497, 3.259, 10.108], [1.29, 6.825, 5.144], [4.812, 10.078, 5.664], [3.379, 8.12, 10.25], [4.358, 4.475, 10.469], [0.253, 5.644, 11.146], [3.585, 0.318, 10.659], [6.309, 0.128, 5.858], [5.06, 5.32, 7.239], [5.578, 8.946, 11.366], [4.006, 5.621, 11.53], [3.38, 4.622, 9.167], [6.863, 2.955, 7.302], [2.055, 2.389, 6.627], [5.119, 1.823, 9.021], [4.42, 7.727, 18.359], [10.346, 6.828, 7.486], [1.585, 2.335, 8.185], [8.13, 5.674, 8.58], [0.504, 8.061, 11.862], [7.578, 0.834, 10.795], [6.076, 1.123, 11.382], [6.619, 6.899, 5.676], [2.594, 2.324, 14.57], [10.159, 0.807, 9.232], [6.994, 7.047, 10.404], [3.594, 10.123, 8.099], [2.75, 7.057, 5.839], [8.264, 4.636, 10.877], [5.888, 4.688, 9.929], [7.727, 9.784, 10.161], [6.418, 1.572, 5.099], [9.166, 7.465, 5.245], [8.868, 0.868, 11.721], [3.431, 10.082, 6.493], [10.021, 4.987, 5.734], [7.791, 7.989, 5.959], [2.642, 0.963, 6.129], [6.151, 4.342, 5.125], [6.517, 0.387, 7.444], [7.086, 8.552, 11.034], [8.991, 6.391, 12.954], [3.05, 9.592, 9.574], [4.721, 1.547, 10.561], [9.66, 3.036, 7.654], [7.28, 5.493, 9.956], [9.029, 7.041, 8.406], [10.364, 6.546, 5.875], [6.956, 3.012, 5.668], [6.589, 1.735, 8.329], [8.534, 3.008, 5.272], [9.867, 3.431, 6.08], [0.932, 0.2, 11.925], [9.386, 8.089, 15.918], [7.341, 9.453, 5.406], [6.18, 7.763, 21.96], [8.572, 9.512, 19.952], [3.372, 0.762, 21.907], [4.099, 0.476, 16.234], [5.851, 2.513, 20.148], [9.989, 0.759, 20.438], [6.179, 0.764, 21.96], [3.322, 9.514, 19.95], [4.501, 7.465, 12.083], [3.507, 0.984, 14.188], [0.23, 8.506, 15.05], [1.797, 2.126, 18.072], [9.145, 2.943, 17.302], [7.323, 9.512, 21.537], [3.147, 8.364, 13.266], [6.091, 2.545, 17.92], [4.738, 7.763, 20.433], [3.245, 3.81, 14.649], [2.808, 8.763, 18.054], [1.31, 2.429, 13.666], [7.423, 4.178, 17.614], [5.851, 6.012, 20.148], [3.322, 2.514, 19.95], [0.93, 0.76, 21.963], [3.322, 6.016, 19.951], [8.105, 7.745, 14.942], [8.62, 4.264, 21.912], [6.315, 5.975, 17.854], [2.075, 6.01, 21.538], [6.179, 4.264, 21.961], [0.6, 9.512, 20.15], [0.997, 6.129, 13.675], [7.324, 6.012, 21.538], [2.075, 2.511, 21.538], [9.848, 3.623, 12.604], [7.324, 2.512, 21.538], [0.93, 4.261, 21.966], [3.37, 4.263, 21.906], [5.254, 5.802, 16.24], [1.226, 7.664, 18.363], [8.572, 2.514, 19.953], [3.781, 4.521, 16.435], [10.151, 4.325, 18.401], [3.372, 7.763, 21.909], [9.987, 7.76, 20.438], [4.738, 4.264, 20.434], [7.669, 1.451, 17.318], [6.207, 6.949, 13.149], [2.196, 4.122, 17.719], [0.834, 5.825, 17.674], [0.6, 6.011, 20.151], [2.297, 6.186, 16.164], [4.92, 4.312, 18.346], [7.026, 7.786, 17.919], [0.599, 2.511, 20.153], [10.236, 9.853, 10.629], [5.341, 0.691, 18.34], [2.82, 0.378, 17.926], [0.931, 7.761, 21.963], [2.076, 9.51, 21.537], [9.987, 4.26, 20.439], [9.842, 6.711, 16.687], [8.621, 7.763, 21.912], [8.621, 0.761, 21.91], [5.777, 9.968, 16.09], [7.07, 9.752, 17.55], [4.739, 0.764, 20.435], [1.978, 7.681, 14.836], [5.85, 9.514, 20.147], [10.454, 1.477, 18.044], [8.572, 6.015, 19.953], [2.225, 1.915, 16.111], [1.231, 7.401, 10.054], [0.383, 4.174, 14.161], [4.783, 2.508, 16.432], [10.018, 3.583, 15.763], [10.415, 1.748, 12.548], [2.97, 9.082, 16.038], [8.868, 9.348, 16.783], [2.692, 10.353, 12.683]]}, "run_times": ["melt and quench of 2 cells with the learned potential PET-MAD, 64 runs (152 atoms): 2,771 to 5,399 s each on 4 vCPUs (AMD EPYC, Intel Xeon).", "r²SCAN relaxation, 128 runs (152 atoms): 72 to 537 s each on 16 vCPUs (AMD EPYC, Intel Xeon).", "HSE06 single point, 4 runs (152 atoms): 340 to 747 s each on 16 vCPUs (AMD EPYC, Intel Xeon)."]}